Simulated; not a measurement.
{"formula": "Na2CdUS4", "space_group": "P2/m", "property": "band gap", "method": {"name": "HSE06, without phonons or spin–orbit coupling", "program": "dft", "known_error": "We have no test on such magnets, and in our tests on four magnetic dioxides of actinides HSE06 missed the measured gap by 0.3 eV on average."}, "notes": ["The least direct gap is taken within one spin.", "HSE06 with spin–orbit coupling isn't set up here for magnets.", "Spin–orbit coupling, which is left out, splits a partly filled f shell, and may change this gap markedly.", "Coordinates of k are in the reciprocal axes of the conventional cell.", "The remaining notes are on the crystal's structure and ground state.", "A partly filled 5f shell has several states in r²SCAN, and a calculation can end in one that is up to 0.1 eV per atom above the lowest, with another gap and another ranking of the magnetic orders.", "The ground state's moments on uranium are the spins alone, without the orbital moments that spin–orbit coupling brings. The real moments on uranium, and their order, may be quite different, or they may vanish.", "r²SCAN puts the filled 5f levels of uranium too high and the empty ones too low, so the real gap may be much wider than r²SCAN's.", "r²SCAN can choose the wrong magnetic order, or give one to a crystal that really has none."], "caution": "The crystal's structure or ground state is in some doubt; see the notes after the results.", "values": {"band_gap_eV": 2.56, "gap_type": "indirect", "valence_top_at": "zone-boundary point k = (0.5, 0, 0)", "conduction_bottom_at": "zone-boundary point k = (0, 0.5, 0.5)", "least_direct_gap_eV": 2.65, "least_direct_gap_at": "Γ", "band_gap_with_spin_orbit_eV": null}, "structure": {"cell": {"a": 6.707, "b": 4.011, "c": 7.056, "beta": 109.34}, "sites": [["Na", "1a", 0, 0, 0], ["Na", "1e", 0.5, 0.5, 0], ["Cd", "1f", 0, 0.5, 0.5], ["U", "1g", 0.5, 0, 0.5], ["S", "2m", 0.2452, 0, 0.7237], ["S", "2n", 0.2627, 0.5, 0.2654]], "relaxed_in": "r²SCAN", "starting_structure": "a calculated one from the Alexandria database"}, "ground_state": {"method": "r²SCAN", "program": "dft", "energy_above_hull_meV_per_atom": 36, "band_gap_eV": 0.59, "magnetic_order": "ferromagnetic", "kind_of_order_is_decided_in_this_method": false}, "notes_on_the_results": {"notes": ["Both edges belong to the majority spin.", "The remaining notes are on the crystal's structure and ground state.", "The magnetic order is undecided, since the lowest states are too close to rank with confidence.", "The magnetic order is in doubt, since the runs that ranked the orders may have filled the orbitals differently."]}, "run_times": {"this_property": ["HSE06 single point with band energies, 2 runs (8 atoms, 45 k-points, bands at 10 k-points, spin-polarised): 5.6 to 6.6 min each on 16 vCPUs (Intel Xeon).", "PBEsol+U single point, 2 runs (8 atoms, 18 k-points, spin-polarised): 9 to 62 s each on 4 vCPUs (Intel Xeon).", "PBEsol+U search for the lowest filling of the orbitals (8 atoms, 18 k-points, spin-polarised, light settings): 2.0 min on 4 vCPUs (Intel Xeon).", "Together these used 3.5 vCPU-hours."]}}